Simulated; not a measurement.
{"formula": "ZnSiN2", "space_group": "Pna2_1", "property": "cell", "units": {"volume": "Å³ per atom", "a": "Å", "b": "Å", "c": "Å"}, "notes": ["A calculated cell leaves out zero-point and thermal expansion, unless its method names them.", "The starting structure is a calculated one from the Materials Project, with 16 atoms in the primitive cell.", "A method without structure_from relaxed the crystal itself. Its time sums all of its runs on this crystal, with any search of magnetic orders. A method with structure_from starts from that ground state, whose runs its time leaves out, and so does one with relaxed_again_from, which then relaxes the crystal by its own method. Runs on elements and free atoms, which many crystals share, are mostly left out too. Machines differ, so like runs' times can differ severalfold. K-points are counted before symmetry."], "calculated": {"the local density approximation": [{"method": "LDA", "program": "our DFT code", "values": {"volume": 9.98, "a": 5.195, "b": 6.171, "c": 4.983}, "vCPU_hours": 0.086, "longest_run": "Our DFT code, LDA single point with band energies (16 atoms, 72 k-points, bands at 93 k-points): 19 s on 4 vCPUs (AMD EPYC)"}], "GGAs": [{"method": "AM05", "program": "VASP 6.6.1", "values": {"volume": 10.26, "a": 5.239, "b": 6.238, "c": 5.025}}, {"method": "BLYP", "program": "our DFT code", "values": {"volume": 10.84, "a": 5.329, "b": 6.366, "c": 5.115}, "vCPU_hours": 0.077, "longest_run": "Our DFT code, BLYP single point with band energies (16 atoms, 54 k-points, bands at 94 k-points): 20 s on 4 vCPUs (AMD EPYC)"}, {"method": "PBE", "program": "VASP 6.6.1", "values": {"volume": 10.55, "a": 5.282, "b": 6.306, "c": 5.07}}, {"method": "PBE", "program": "our DFT code", "values": {"volume": 10.55, "a": 5.282, "b": 6.305, "c": 5.069}, "vCPU_hours": 0.073, "longest_run": "Our DFT code, PBE single point with band energies (16 atoms, 72 k-points, bands at 93 k-points): 20 s on 4 vCPUs (AMD EPYC)"}, {"method": "PBEsol", "program": "our DFT code", "values": {"volume": 10.25, "a": 5.237, "b": 6.235, "c": 5.024}, "vCPU_hours": 0.083, "longest_run": "Our DFT code, PBEsol relaxation (16 atoms, 72 k-points, 5 steps): 12 s on 4 vCPUs (AMD EPYC)"}, {"method": "PBEsol", "program": "VASP 6.6.1", "values": {"volume": 10.26, "a": 5.239, "b": 6.237, "c": 5.026}}, {"method": "revPBE", "program": "our DFT code", "values": {"volume": 10.72, "a": 5.308, "b": 6.344, "c": 5.095}, "vCPU_hours": 0.082, "longest_run": "Our DFT code, revPBE single point with band energies (16 atoms, 54 k-points, bands at 94 k-points): 19 s on 4 vCPUs (AMD EPYC)"}, {"method": "RPBE", "program": "our DFT code", "values": {"volume": 10.79, "a": 5.318, "b": 6.359, "c": 5.104}, "vCPU_hours": 0.073, "longest_run": "Our DFT code, RPBE single point with band energies (16 atoms, 54 k-points, bands at 94 k-points): 19 s on 4 vCPUs (AMD EPYC)"}], "GGAs with dispersion forces": [{"method": "BEEF-vdW", "program": "VASP 6.6.1", "values": {"volume": 10.59, "a": 5.283, "b": 6.322, "c": 5.074}}, {"method": "optB86b-vdW", "program": "VASP 6.6.1", "values": {"volume": 10.41, "a": 5.257, "b": 6.272, "c": 5.05}}, {"method": "optB88-vdW", "program": "VASP 6.6.1", "values": {"volume": 10.5, "a": 5.271, "b": 6.293, "c": 5.064}}, {"method": "PBE+D3", "program": "our DFT code", "values": {"volume": 10.31, "a": 5.24, "b": 6.255, "c": 5.034}, "vCPU_hours": 0.093, "longest_run": "Our DFT code, PBE+D3 single point with band energies (16 atoms, 72 k-points, bands at 93 k-points): 22 s on 4 vCPUs (AMD EPYC)"}, {"method": "rev-vdW-DF2", "program": "VASP 6.6.1", "values": {"volume": 10.42, "a": 5.26, "b": 6.274, "c": 5.052}}, {"method": "revPBE+D3", "program": "our DFT code", "values": {"volume": 10.24, "a": 5.223, "b": 6.243, "c": 5.023}, "vCPU_hours": 0.082, "longest_run": "Our DFT code, revPBE+D3 single point (16 atoms, 240 k-points): 16 s on 4 vCPUs (AMD EPYC)"}, {"method": "rVV10", "program": "VASP 6.6.1", "values": {"volume": 10.68, "a": 5.3, "b": 6.333, "c": 5.093}}, {"method": "vdW-DF-cx", "program": "VASP 6.6.1", "values": {"volume": 10.33, "a": 5.246, "b": 6.254, "c": 5.038}}, {"method": "vdW-DF2", "program": "VASP 6.6.1", "values": {"volume": 11.04, "a": 5.353, "b": 6.409, "c": 5.147}}, {"method": "vdW-DF3-opt2", "program": "VASP 6.6.1", "values": {"volume": 10.38, "a": 5.254, "b": 6.266, "c": 5.047}}], "meta-GGAs": [{"method": "LAK", "program": "VASP 6.6.1", "values": {"volume": 10.49, "a": 5.265, "b": 6.309, "c": 5.051}}, {"method": "MS2", "program": "VASP 6.6.1", "values": {"volume": 10.23, "a": 5.223, "b": 6.241, "c": 5.019}}, {"method": "OFR2", "program": "VASP 6.6.1", "values": {"volume": 10.29, "a": 5.241, "b": 6.245, "c": 5.033}}, {"method": "revTPSS", "program": "VASP 6.6.1", "values": {"volume": 10.38, "a": 5.244, "b": 6.279, "c": 5.042}}, {"method": "r²SCAN", "program": "our DFT code", "values": {"volume": 10.28, "a": 5.235, "b": 6.254, "c": 5.022}, "vCPU_hours": 0.11, "longest_run": "Our DFT code, r²SCAN single point (16 atoms, 240 k-points): 28 s on 4 vCPUs (Intel Xeon Platinum 8488C)"}, {"method": "r²SCAN", "program": "VASP 6.6.1", "values": {"volume": 10.28, "a": 5.234, "b": 6.255, "c": 5.024}}, {"method": "r²SCAN", "program": "ABINIT 10.8.3", "values": {"volume": 10.25, "a": 5.229, "b": 6.251, "c": 5.019}}, {"method": "r²SCAN+D3", "program": "our DFT code", "values": {"volume": 10.17, "a": 5.216, "b": 6.231, "c": 5.005}, "vCPU_hours": 0.11, "longest_run": "Our DFT code, r²SCAN+D3 single point (16 atoms, 240 k-points): 18 s on 4 vCPUs (AMD EPYC)"}, {"method": "r²SCAN+D4", "program": "our DFT code", "values": {"volume": 10.19, "a": 5.22, "b": 6.235, "c": 5.008}, "vCPU_hours": 0.098, "longest_run": "Our DFT code, r²SCAN+D4 single point (16 atoms, 240 k-points): 19 s on 4 vCPUs (Intel Xeon)"}, {"method": "r²SCAN+rVV10", "program": "our DFT code", "values": {"volume": 10.22, "a": 5.224, "b": 6.241, "c": 5.014}, "vCPU_hours": 0.15, "longest_run": "Our DFT code, r²SCAN+rVV10 single point (16 atoms, 240 k-points): 26 s on 4 vCPUs (Intel Xeon Platinum 8488C)"}, {"method": "r²SCAN-L", "program": "VASP 6.6.1", "values": {"volume": 10.32, "a": 5.237, "b": 6.265, "c": 5.034}}, {"method": "SCAN", "program": "VASP 6.6.1", "values": {"volume": 10.22, "a": 5.226, "b": 6.238, "c": 5.016}}], "hybrid functionals": [{"method": "B3LYP", "program": "our DFT code", "values": {"volume": 10.53, "a": 5.278, "b": 6.31, "c": 5.059}, "vCPU_hours": 0.36, "longest_run": "Our DFT code, r²SCAN single point (16 atoms, 240 k-points): 28 s on 4 vCPUs (Intel Xeon Platinum 8488C)"}, {"method": "HSE06", "program": "our DFT code", "values": {"volume": 10.29, "a": 5.239, "b": 6.264, "c": 5.018}, "vCPU_hours": 0.37, "longest_run": "Our DFT code, HSE06 single point with band energies (16 atoms, 36 k-points, bands at 4 k-points): 37 s on 16 vCPUs (Intel Xeon)"}, {"method": "HSE06", "program": "VASP 6.6.1", "values": {"volume": 10.29, "a": 5.237, "b": 6.262, "c": 5.018}}, {"method": "HSE06+D3", "program": "our DFT code", "values": {"volume": 10.06, "a": 5.197, "b": 6.215, "c": 4.982}, "vCPU_hours": 0.3, "longest_run": "Our DFT code, r²SCAN+rVV10 single point (16 atoms, 240 k-points): 26 s on 4 vCPUs (Intel Xeon Platinum 8488C)"}, {"method": "HSEsol", "program": "our DFT code", "values": {"volume": 10.1, "a": 5.208, "b": 6.217, "c": 4.989}, "vCPU_hours": 1.3, "longest_run": "Our DFT code, HSEsol relaxation (16 atoms, 3×3×3 k-mesh, 4 steps): 3.7 min on 16 vCPUs (Intel Xeon)"}, {"method": "PBE0", "program": "our DFT code", "values": {"volume": 10.29, "a": 5.238, "b": 6.262, "c": 5.018}, "vCPU_hours": 0.35, "longest_run": "Our DFT code, r²SCAN single point (16 atoms, 240 k-points): 28 s on 4 vCPUs (Intel Xeon Platinum 8488C)"}, {"method": "r²SCAN0", "program": "our DFT code", "values": {"volume": 10.15, "a": 5.214, "b": 6.237, "c": 4.994}, "vCPU_hours": 0.32, "longest_run": "Our DFT code, r²SCAN single point (16 atoms, 240 k-points): 28 s on 4 vCPUs (Intel Xeon Platinum 8488C)"}, {"method": "r²SCANh", "program": "our DFT code", "values": {"volume": 10.22, "a": 5.226, "b": 6.247, "c": 5.01}, "vCPU_hours": 0.44, "longest_run": "Our DFT code, r²SCANh single point with band energies (16 atoms, 36 k-points, bands at 4 k-points): 39 s on 16 vCPUs (Intel Xeon)"}]}}